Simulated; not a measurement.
{"step": "SiF2I2* → SiFI2* + F*", "face": "IrSi(011)", "about": "Part of a network of reactions for the thermal atomic layer deposition of IrSi on itself. The slab was cut from the crystal at rev-vdW-DF2's lattice (a = 5.556, b = 3.295, c = 6.265 Å), and is 7.4 Å thick, with its lowest 50% of atoms held and Si outermost. In rev-vdW-DF2 it had the lowest surface energy, by only 1 to 3%, of 38 endings of 9 low-index faces that aren't polar, each in its smallest cell, at chemical potentials midway between those of the film's equilibria with its two neighbouring solids. In rev-vdW-DF2's tests of this slab with Cl, CO and an adatom, a finer k-mesh than the energies' moved an energy of adsorption by up to 0.03 eV (1.6%), and more held layers by 0.07 eV (4.1%), where the percentages are of those energies' mean size.", "method": "Plane-wave PAW DFT in our DFT code. rev-vdW-DF2 made the structures and vibrations, from starts that learned potentials proposed, and r²SCAN+rVV10, optB88-vdW and RPBE are single points on those structures. optB88-vdW is close kin to rev-vdW-DF2, so their agreement shows little, and RPBE has no dispersion, so it binds large fragments too weakly. A star marks what is adsorbed. Each fragment is alone in its cell on a clean face, where a film that grows is crowded and rough. Energies are electronic, with no zero-point energy unless they say so. The slab is Ir48Si48, with its lowest 48 atoms held, in a cell of 1.57 nm² by 25 Å, with a dipole correction. Its k-mesh is 2×2 shifted for structures and 2×2 shifted for energies, which are extrapolated from a Gaussian smearing of 0.2 eV. Each energy had a search for lower electronic states. rev-vdW-DF2's also tested for a magnet, and the other methods have spin only where it found one. Wavenumbers are with the slab held still, so by the reduced mass the stretch of a bond to one of its atoms is too low, by up to about half where that atom is much the lighter. Reactants and products are each at their lowest found, and apart, from runs that aren't among those timed here. For a metal complex that any cycle doses, a whole silane, H2, O2, O3 and N2O, that is only among the forms in which it lands from the gas. Free molecules and solids were relaxed in rev-vdW-DF2 too, in cells and meshes of their own, and each method has one cutoff for them and the slab. Atoms count as bonded within 1.22 times the sum of their covalent radii plus 0.1 Å, and hollows of different stacking aren't told apart.", "search": "The learned potential PET-MAD began 36 scans and 80 guesses with the bonds half made, and refined the lowest. Another learned potential climbed from 32 copies of the lowest tops. DFT tried 1 of the lowest paths, and a lower one may exist. Moves between sites and conformers are taken to be faster than the step. One calculator jumped between all these structures, which is the likely cause of any warning on its trajectory's energy.", "known_errors": ["Against 15 barriers of small molecules on Ru, Rh, Ir and NiAl, derived from measurements (three are those of functionals that match molecular beams, one of them RPBE), the mean absolute error was 0.41 eV (46% of the mean size) in rev-vdW-DF2, 0.50 (55%) in r²SCAN+rVV10, 0.35 (39%) in optB88-vdW and 0.16 (18%) in RPBE. On average rev-vdW-DF2 put the 7 from the gas 0.56 eV (77%) too low, the 5 splittings on the surface 0.29 eV (31%) too low and the 3 recombinations 0.28 eV (22%) too high. In rev-vdW-DF2, 29 differences between them of over 0.2 eV (0.87 on average) were 58% off, and 86% had the right sign. So rev-vdW-DF2 missed our pass mark (0.2 eV and 25%, with differences under 50% off and 85% right in sign). RPBE met it. Trends between faces are barely tested. No measured case had a halogen, a precursor or a large ligand, or was on Mo or a silicide.", "A random 162 steps were searched again on PET-MAD alone, about three times as hard and from another seed. In rev-vdW-DF2 its top was over 0.1 eV lower (about 14% of a typical barrier) in 24, and that much higher in 11. Only 10 of the lower ones were converged saddles that lead to the products, and those were at most 0.5 eV lower.", "As a test of the program alone, VASP made r²SCAN+rVV10 single points on the same structures for 1099 steps of smaller fragments without spin. Its barriers differed from our DFT code's by a mean 0.004 eV (0.6% of their mean size), and by at most 0.03."], "outcome": "On the lowest proposed path DFT couldn't converge this step's saddle, so the barrier is only an estimate, which may be too high or too low. The top is no stationary point: DFT relaxed it with its reacting coordinates held where PET-MAD's path was highest, and with springs on any other bond within the adsorbate that was about to part. ", "reaction_energy_eV": {"rev-vdW-DF2": -1.7, "r²SCAN+rVV10": -1.93, "optB88-vdW": -1.57, "RPBE": -1.63, "range": "0.36 eV, 21% of their mean size (0.36 eV without RPBE)", "signs": "agree"}, "in_rev-vdW-DF2": {"apart": {"SiF2I2*": "no bond to the slab", "F*": "F to 1 Si", "SiFI2*": "Si to 1 Ir; I to 1 Si (×2)"}, "at_the_top": {"bonds_to_the_slab_Å": {"F1–Si(s)": [1.75], "I5–Ir(s)": [2.76, 2.91]}, "own_bonds_Å": {"F1–Si2": 2.01, "Si2–F3": 1.62, "Si2–I4": 2.58, "Si2–I5": 3.01}, "bader_charge_e": -0.69, "bader_charges_e": {"F1": -0.9, "Si2": 1.51, "F3": -0.85, "I4": -0.39, "I5": -0.07}, "work_function_eV": {"clean": 4.95, "with_it": 5.14}, "d_band_centre_of_the_bonded_atoms_when_clean_eV": -2.11, "largest_move_of_a_slab_atom_Å": 0.13, "wavenumbers_cm-1": "20i 19 40 48 52 59 108 114 135 160 170 221 313 412 803", "structure_Å": "F1 0.00 0.00 1.87; Si2 -0.23 1.32 3.38; F3 -0.24 0.09 4.42; I4 2.22 2.10 3.20; I5 -2.11 3.05 1.79; Si(s) -0.05 0.11 0.13; Ir(s) -2.80 4.30 -0.75; Ir(s) -0.75 2.35 -0.50"}}, "notes": ["SiF2I2* is taken as it lands from the gas, with no full bond from its Si to the slab. A form with one may be much lower, and may be the one in which it lands on another face.", "In RPBE the reactant lies above the free molecule at this structure, so that method's rates here mean little."], "run_times": ["a search for a fragment's poses with the learned potential PET-MAD (101 atoms): 680 s on 16 vCPUs (Intel Xeon).", "a search for a step's saddles with the learned potential PET-MAD (101 atoms): 3,610 s on 16 vCPUs (AMD EPYC).", "rev-vdW-DF2 search for a saddle and its ends in our DFT code, with the learned potential PET-MAD choosing the steps (101 atoms): 6,066 s on 16 vCPUs (Intel Xeon).", "rev-vdW-DF2 relaxation of a slab in our DFT code (96 atoms): 55 s on 16 vCPUs (AMD EPYC).", "rev-vdW-DF2 single point on a slab in our DFT code, with a search for lower electronic states, 3 runs (96 to 101 atoms): 29 to 274 s each on 16 vCPUs (AMD EPYC).", "r²SCAN+rVV10 single point on a slab in our DFT code, with a search for lower electronic states, 2 runs (96 to 101 atoms): 116 to 203 s each on 16 vCPUs (AMD EPYC).", "optB88-vdW single point on a slab in our DFT code, with a search for lower electronic states, 2 runs (96 to 101 atoms): 31 to 65 s each on 16 vCPUs (AMD EPYC, Intel Xeon).", "RPBE single point on a slab in our DFT code, with a search for lower electronic states, 2 runs (96 to 101 atoms): 21 to 115 s each on 16 vCPUs (AMD EPYC, Intel Xeon).", "searches for saddles and their ends with a learned potential, and not DFT (101 atoms): 11 s on one shared H100.", "rev-vdW-DF2 force constants of an adsorbate by finite differences in our DFT code (101 atoms): 598 s on 16 vCPUs (AMD EPYC)."]}